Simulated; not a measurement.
{"formula": "Tl3Y(PO4)2", "space_group": "P-3m1", "property": "refractive index and optical absorption", "method": {"name": "r²SCAN by independent particles, moved to HSE06's gap, without excitons, local fields, phonons or spin–orbit coupling", "program": "dft", "known_error": "In our tests on 54 crystals with direct gaps over 1.2 eV, it missed the refractive index measured below the gap by 3% on average, while Abbe numbers were about a quarter too high, and absorption near the edge was often only half the measured."}, "notes": ["The onsets share the error of HSE06's gap. In our tests on 56 compounds of Tl, Pb or Bi, HSE06 without spin–orbit coupling missed the measured gap by 0.5 eV on average, and was usually too wide.", "The remaining notes are on the crystal's structure and ground state.", "The gap in r²SCAN is typically 20 to 30% too narrow, by our tests.", "With spin–orbit coupling a gap in r²SCAN is usually too narrow, so it needn't be nearer the real one than the gap without."], "caution": "Some of these results are doubtful; see the notes after them.", "structure": {"cell": {"a": 5.675, "c": 8.121}, "sites": [["Tl", "1a", 0, 0, 0], ["Tl", "2d", "1/3", "2/3", 0.2311], ["Y", "1b", 0, 0, 0.5], ["P", "2d", "1/3", "2/3", 0.7265], ["O", "2d", "1/3", "2/3", 0.914], ["O", "6i", 0.185, 0.815, 0.6617]], "relaxed_in": "r²SCAN", "starting_structure": "a calculated one, made by putting other elements into a structure from the Materials Project or the Crystallography Open Database and relaxing it with the learned potential PET-OMat"}, "values": {"refractive_index_at_long_wavelengths": 1.95, "electronic_permittivity": 3.79, "refractive_index_at_589_nm": 1.99, "refractive_index_at_589_nm_by_polarisation": {"across c": 2.01, "along c": 1.96}, "birefringence_at_long_wavelengths": 0.043, "birefringence_at_589_nm": 0.052, "abbe_number": 27, "onset_of_direct_absorption_at_1_per_μm_eV": 4.68, "onset_above_band_gap_eV": 0.1, "onset_of_direct_absorption_at_10_per_μm_eV": 4.91, "direct_absorption_at_589_nm_per_μm": 0, "efficiency_of_an_ideal_solar_cell_0.5_μm_thick_by_direct_absorption_percent": 0.0}, "ground_state": {"method": "r²SCAN", "program": "dft", "energy_above_hull_meV_per_atom": 48, "magnetic_order": "none"}, "notes_on_the_results": {"notes": ["Every transition is moved up by 0.67 eV, which makes the least direct gap 4.68 eV, as in HSE06. The band gap in HSE06 is 4.59 eV, and without phonons nothing is absorbed between the two.", "The transition across r²SCAN's least direct gap, at L, is allowed: its Kane energy 2|p|²/m is 2.00 eV, as a mean over polarisations (1.6 across c and 2.8 along c).", "Up to 12 eV, the mean ε₂, smoothed by 0.1 eV, has peaks of 3.2 at 5.6 eV, 8.2 at 7.2 eV and 4.2 at 9.1 eV.", "Spin–orbit coupling, which is left out, narrows the least direct gap by 0.22 eV, and may move the onsets by as much."]}, "run_times": {"this_property": ["HSE06 single point with band energies (14 atoms, 36 k-points, bands at 5 k-points): 14 s on 16 vCPUs (Intel Xeon).", "r²SCAN single point with independent-particle optics (14 atoms, 100 k-points, 106 bands, k·p interpolation between the k-points): 46 s on 4 vCPUs (Intel Xeon).", "r²SCAN single point with independent-particle optics (14 atoms, 100 k-points, 1 k-point for the optics, 32 empty bands): 15 s on 4 vCPUs (Intel Xeon).", "Together these used 7.8 vCPU-minutes."]}}